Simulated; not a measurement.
{"formula": "CoInGaO4", "space_group": "Imma", "property": "magnetic ordering temperature, exchange couplings and magnons", "method": {"name": "r²SCAN+U (U = 2.3 eV on Co) fit to collinear orders' energies, with a classical Monte Carlo", "program": "The DFT code and UppASD 6.0.2", "known_error": "On oxides and fluorides with a U it was mostly too low, and came within a quarter of the measured ordering temperature for 7 of 9 in our first test but only 1 of 11 in a second, where it gave 0.1 to 2 times the measured one, and it was far too high for a ferromagnetic iodide."}, "notes": ["These values belong to the calculated collinear order, which may well not be the real one, and another order would have others.", "The couplings are from the energies of collinear orders, with the relaxed crystal held. 15 runs were made, in cells of up to 28 atoms. The k-meshes have 30 to 64 points.", "The model leaves out anisotropy, which can hold a collinear order against a small gain.", "The Curie–Weiss temperature is much rougher than an ordering temperature, and can have the wrong sign where couplings compete.", "A coupling's neighbours are the number of such pairs that an atom of its first site has, on average.", "With the same couplings, quantum spins S would have mean-field and Curie–Weiss temperatures (S + 1)/S times as large as these classical ones.", "With a U the couplings and magnons may still be too strong. Classical spins order too low, which can hide that in the temperature.", "The remaining notes are on the crystal's structure and ground state.", "In our tests on oxides, the gap in r²SCAN with a U missed measured ones by 0.5 eV on average, and was about as often too wide as too narrow.", "r²SCAN+U can choose the wrong magnetic order, or give one to a crystal that really has none."], "caution": "Some of these results are doubtful; see the notes after them.", "structure": {"cell": {"a": 5.998, "b": 6.188, "c": 8.599}, "sites": [["Co", "4c", 0.25, 0.25, 0.25], ["In", "4a", 0, 0, 0], ["Ga", "4e", 0, 0.25, 0.6299], ["O", "8h", 0, 0.0053, 0.2506], ["O", "8i", 0.2498, 0.25, 0.0022]], "relaxed_in": "r²SCAN+U (U = 2.3 eV on Co)", "starting_structure": "a calculated one from the Alexandria database"}, "values": {"neel_temperature_K": null, "mean_field_temperature_K": null, "curie_weiss_temperature_K": -20, "model_keeps_the_order": false, "magnon_bandwidth_meV": null, "mean_spins_with_what_they_induce_μB": {"Co": 3.0}, "chief_couplings": [{"pair": "Co–Co", "distance_Å": 3.0, "neighbours": 2, "spins": "parallel", "J_meV": 0.88}, {"pair": "Co–Co", "distance_Å": 5.3, "neighbours": 4, "spins": "opposed", "J_meV": 0.1}, {"pair": "Co–Co", "distance_Å": 6.0, "neighbours": 2, "spins": "parallel", "J_meV": -0.51}, {"pair": "Co–Co", "distance_Å": 6.09, "neighbours": 4, "spins": "opposed", "J_meV": -0.72}, {"pair": "Co–Co", "distance_Å": 6.09, "neighbours": 4, "spins": "opposed", "J_meV": -0.43}, {"pair": "Co–Co", "distance_Å": 6.19, "neighbours": 2, "spins": "parallel", "J_meV": -0.79}, {"pair": "Co–Co", "distance_Å": 6.88, "neighbours": 4, "spins": "parallel", "J_meV": -0.04}]}, "ground_state": {"method": "r²SCAN+U", "program": "dft", "energy_above_hull_meV_per_atom": 42, "magnetic_order": "antiferromagnetic"}, "notes_on_the_results": {"notes": ["They are fitted to E = −Σ J e·e over pairs of unit vectors, so a positive J favours parallel spins. There are 7 couplings, out to 6.9 Å, which take in those of longer bonds. The fit misses the energies by 0.01 meV per spin, where those energies span 6.2 meV per spin.", "All of one atom's couplings add up to: Co +3.16 meV. In such a sum each counts as positive where it favours this order. In the model, parallel spins lie 4.2 meV per spin above this order, with the structure held.", "Cooled in UppASD, the model ends in a spiral or canted state, 0.28 meV per spin below this order. That gain is 15.2% of the cooled state's energy. In that state the Co–Co pairs at 6.09 Å that are opposed in this order have a mean cosine of −0.59, and the Co–Co pairs at 6.19 Å that are parallel in this order have a mean cosine of −0.31.", "In a classical Monte Carlo (UppASD) the cooled state orders at 7.5 K, against 14 K in mean field. Since that state isn't the collinear order that was calculated, neither of its temperatures is given as a value."]}, "run_times": {"this_property": ["r²SCAN+U single point, 5 runs (spin-polarised): from 14 s (14 atoms, 4×4×4 k-mesh) to 31 s (28 atoms, 36 k-points) on 4 vCPUs (AMD EPYC), summing to 1.8 min.", "r²SCAN+U single point, 10 runs (28 atoms, spin-polarised): from 11 s to 19 s (both of those: 32 k-points) on 16 vCPUs (AMD EPYC), summing to 2.2 min.", "UppASD, classical Heisenberg Monte Carlo temperature scan with the model's ground state (4 spins and 44 couplings per cell, supercells of some thousands of spins): 33 s on 16 vCPUs (AMD EPYC).", "Together these used 51 vCPU-minutes."]}}